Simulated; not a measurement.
{"formula": "K2Na4BiSb", "space_group": "P-6m2", "property": "relaxed structure and formation energy", "method": {"name": "r²SCAN+rVV10", "program": "dft"}, "notes": ["A learned potential took the relaxation's first steps, and DFT finished it. No distortion of lower symmetry was looked for, except any that an order of spins or orbitals brings, so the crystal may be unstable against one.", "The values with spin–orbit coupling rest on a further run, with no atom moved. All the others leave it out.", "The hull is built from a list of measured and predicted phases of these elements, in the same method. Most of those were relaxed by a learned potential and then loosely by DFT, which in a few left the potential's cell as it was.", "Without spin–orbit coupling, which lowers free atoms of Tl, Pb, Bi and Po, the cohesive energy is too high.", "A label such as K1 counts that element's sites, in the structure's order.", "Our list of phases has no other structure of this formula, so none was compared.", "Its two gaps alone don't show whether spin–orbit coupling has inverted the bands.", "Without spin–orbit coupling, the gap in r²SCAN+rVV10 of a compound of Pb, Bi or Po can be far wider than the real one, as it is in PbTe and Bi₂Te₃.", "With spin–orbit coupling a gap in r²SCAN+rVV10 is usually too narrow, unless the bands are inverted, so it needn't be nearer the real one than the gap without."], "caution": "Some of these results are doubtful; see the notes after them.", "values": {"formation_energy_eV_per_atom": -0.462, "energy_above_hull_meV_per_atom": 98, "cohesive_energy_eV_per_atom": 1.93, "band_gap_eV": 0.4, "gap_is_direct": false, "least_direct_gap_eV": 0.42, "density_g_per_cm3": 2.99, "volume_Å3_per_atom": 34.73, "magnetic_order": "none", "formation_energy_with_spin_orbit_eV_per_atom": -0.458, "band_gap_with_spin_orbit_eV": 0.12, "least_direct_gap_with_spin_orbit_eV": 0.12, "dimensions_of_bonding": 3, "is_polar": false, "nearest_neighbours_Å": {"Na–Sb": 3.09, "Na–Bi": 3.13, "K–Bi": 3.36, "K–Sb": 3.36}, "neighbours": {"K1": "3 Bi at 3.36 Å and 6 Na at 3.74 Å", "K2": "3 Sb at 3.36 Å and 6 Na at 3.72 Å", "Na1": "1 Bi at 3.13 Å, 4 Na (1 at 3.20 and 3 at 3.68 Å), 3 K at 3.72 Å and 3 Sb at 3.72 Å", "Na2": "1 Sb at 3.09 Å, 4 Na (1 at 3.28 and 3 at 3.68 Å), 3 Bi at 3.74 Å and 3 K at 3.74 Å", "Bi": "8 Na (2 at 3.13 and 6 at 3.74 Å) and 3 K at 3.36 Å", "Sb": "8 Na (2 at 3.09 and 6 at 3.72 Å) and 3 K at 3.36 Å"}, "lowest_mixture_of_other_formulas": [{"formula": "KNa2Bi", "space_group": "Fm-3m", "share_of_atoms": 0.5, "formation_energy_eV_per_atom": -0.53, "structure_is_from": "the Materials Project"}, {"formula": "KNa2Sb", "space_group": "Fm-3m", "share_of_atoms": 0.5, "formation_energy_eV_per_atom": -0.589, "structure_is_from": "the Materials Project"}], "energy_above_that_mixture_meV_per_atom": 98}, "structure": {"cell": {"a": 5.826, "c": 9.452}, "sites": [["K", "1a", 0, 0, 0], ["K", "1b", 0, 0, 0.5], ["Na", "2h", "1/3", "2/3", 0.3307], ["Na", "2i", "2/3", "1/3", 0.1735], ["Bi", "1c", "1/3", "2/3", 0], ["Sb", "1f", "2/3", "1/3", 0.5]], "relaxed_in": "r²SCAN+rVV10", "before_relaxation": {"source": "a calculated one from the Open Quantum Materials Database", "space_group": "P-6m2", "cell": {"a": 5.832, "c": 9.471}, "sites": [["K", "1a", 0, 0, 0], ["K", "1b", 0, 0, 0.5], ["Na", "2h", "1/3", "2/3", 0.3301], ["Na", "2i", "2/3", "1/3", 0.1746], ["Bi", "1c", "1/3", "2/3", 0], ["Sb", "1f", "2/3", "1/3", 0.5]]}}, "notes_on_the_results": {"notes": ["With a gap as narrow as this crystal's, r²SCAN+rVV10 can put the wrong valley lowest, as it does in Ge.", "The formation energy is relative to bcc K, bcc Na, rhombohedral Bi and rhombohedral Sb.", "No moments survive from a start with parallel spins.", "The band gap is indirect, from M to Γ. The least direct gap lies at Γ."], "on_the_method": {"known_error": "On compounds with a large volume per atom in our tests, it missed measured formation enthalpies by 0.06 eV per atom and volumes by 1.7% on average. Its competing phases and elements may have used any of our builds. Put on one zero, their energies agreed within 0.13 meV per atom in nine of ten, but about one magnetic run in fifty ended in another state."}}, "run_times": {"relaxation_and_ground_state": ["The learned potential PET-MAD, first guess at the structure, which DFT may not use (8 atoms): 10 s on 4 vCPUs (AMD EPYC).", "r²SCAN+rVV10 single point, 3 runs (8 atoms): from 16 s (48 k-points, spin-polarised) to 20 s (196 k-points) on 4 vCPUs (Intel Xeon), summing to 52 s.", "r²SCAN+rVV10 relaxation (8 atoms, 75 k-points, 6 steps): 25 s on 4 vCPUs (Intel Xeon).", "r²SCAN+rVV10 single point with band energies (8 atoms, 108 k-points, bands at 61 k-points): 12 s on 16 vCPUs (Intel Xeon).", "r²SCAN+rVV10 single point with band energies, 2 runs (8 atoms, 108 k-points): 24 s (bands at 18 k-points) and 26 s (bands at 14 k-points) on 4 vCPUs (Intel Xeon).", "r²SCAN+rVV10+SOC single point with band energies, 2 runs (8 atoms, 75 k-points): 9 s (with a search for the band edges over many further k-points) and 10 s (bands at 7 k-points) on 16 vCPUs (Intel Xeon).", "Together these used 17 vCPU-minutes."]}}